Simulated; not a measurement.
{"formula": "Li2Mo2O5(SeO3)2", "space_group": "Pmn2_1", "property": "relaxed structure and ground state", "method": {"name": "r²SCAN", "program": "VASP 6.6.1", "in_general": "The crystal is relaxed with density functional theory in VASP, a plane-wave PAW code, using r²SCAN, a meta-GGA functional, with spin. DFT starts from a learned potential's guess (PET-MAD or PET-OMat) where that lies near the starting structure, and from the starting structure too where the guess goes far. A few collinear magnetic orders are tried wherever a moment survives, and the relaxation keeps the starting symmetry unless such an order lowers it. All this is at 0 K, for perfectly ordered crystals, without zero-point energy, spin–orbit coupling, a Hubbard U or long-range dispersion forces. VASP gives the energies, forces and stresses, and our own optimiser moves the atoms and the cell, with the stress corrected for the finite cutoff."}, "structure": {"cell": {"a": 8.291, "b": 16.699, "c": 19.269}, "sites": [["Li", "2a", 0, 0.0036, 0], ["Li", "2a", 0, 0.015, 0.4856], ["Li", "2a", 0, 0.4934, 0.2529], ["Li", "2a", 0, 0.4985, 0.7316], ["Li", "4b", 0.2255, 0.3389, 0.4942], ["Li", "4b", 0.2262, 0.1656, 0.2423], ["Li", "4b", 0.2309, 0.6729, 0.4864], ["Li", "4b", 0.2316, 0.8367, 0.245], ["Mo", "4b", 0.2016, 0.8623, 0.5712], ["Mo", "4b", 0.2028, 0.8431, 0.0627], ["Mo", "4b", 0.2039, 0.002, 0.8458], ["Mo", "4b", 0.2045, 0.648, 0.8161], ["Mo", "4b", 0.2064, 0.4891, 0.0947], ["Mo", "4b", 0.2071, 0.3504, 0.813], ["Se", "2a", 0, 0.0105, 0.2224], ["Se", "2a", 0, 0.1719, 0.8799], ["Se", "2a", 0, 0.2363, 0.3896], ["Se", "2a", 0, 0.2631, 0.6382], ["Se", "2a", 0, 0.2663, 0.1146], ["Se", "2a", 0, 0.465, 0.9265], ["Se", "2a", 0, 0.5187, 0.4682], ["Se", "2a", 0, 0.6575, 0.1243], ["Se", "2a", 0, 0.7055, 0.6756], ["Se", "2a", 0, 0.7813, 0.3683], ["Se", "2a", 0, 0.7995, 0.9195], ["Se", "2a", 0, 0.9837, 0.6782], ["O", "2a", 0, 0.0047, 0.7652], ["O", "2a", 0, 0.0073, 0.8966], ["O", "2a", 0, 0.1031, 0.2514], ["O", "2a", 0, 0.1814, 0.6839], ["O", "2a", 0, 0.2678, 0.8485], ["O", "2a", 0, 0.2736, 0.0305], ["O", "2a", 0, 0.3121, 0.444], ["O", "2a", 0, 0.401, 0.7912], ["O", "2a", 0, 0.4799, 0.0142], ["O", "2a", 0, 0.4917, 0.1432], ["O", "2a", 0, 0.5996, 0.7866], ["O", "2a", 0, 0.6135, 0.4905], ["O", "2a", 0, 0.7253, 0.8589], ["O", "2a", 0, 0.7526, 0.0928], ["O", "2a", 0, 0.7876, 0.6231], ["O", "2a", 0, 0.8028, 0.2854], ["O", "2a", 0, 0.8909, 0.0324], ["O", "2a", 0, 0.9163, 0.5509], ["O", "4b", 0.1549, 0.196, 0.134], ["O", "4b", 0.1552, 0.249, 0.5758], ["O", "4b", 0.1559, 0.2573, 0.3304], ["O", "4b", 0.1567, 0.7281, 0.7301], ["O", "4b", 0.1564, 0.4747, 0.5169], ["O", "4b", 0.1559, 0.6152, 0.0786], ["O", "4b", 0.1578, 0.9637, 0.2684], ["O", "4b", 0.1597, 0.4004, 0.9175], ["O", "4b", 0.1591, 0.7116, 0.378], ["O", "4b", 0.1604, 0.1323, 0.8353], ["O", "4b", 0.1626, 0.9196, 0.673], ["O", "4b", 0.163, 0.771, 0.9695], ["O", "4b", 0.1684, 0.9843, 0.4141], ["O", "4b", 0.168, 0.0908, 0.5247], ["O", "4b", 0.1693, 0.411, 0.2687], ["O", "4b", 0.1699, 0.0658, 0.041], ["O", "4b", 0.1689, 0.5719, 0.2925], ["O", "4b", 0.1723, 0.4924, 0.6645], ["O", "4b", 0.1983, 0.8718, 0.1481], ["O", "4b", 0.2, 0.7907, 0.5073], ["O", "4b", 0.2162, 0.9014, 0.8292], ["O", "4b", 0.2216, 0.6113, 0.899], ["O", "4b", 0.2348, 0.2868, 0.7438], ["O", "4b", 0.2369, 0.3885, 0.0798]], "relaxed_in": "r²SCAN", "starting_structure": "a measured one from the Crystallography Open Database", "before_relaxation": {"space_group": "Pmn2_1", "cell": {"a": 8.269, "b": 16.655, "c": 19.232}, "sites": [["Li", "2a", 0, 0.0016, 0], ["Li", "2a", 0, 0.0117, 0.4862], ["Li", "2a", 0, 0.4912, 0.2506], ["Li", "2a", 0, 0.4953, 0.7346], ["Li", "4b", 0.216, 0.3392, 0.4954], ["Li", "4b", 0.223, 0.1666, 0.2443], ["Li", "4b", 0.234, 0.6741, 0.4864], ["Li", "4b", 0.235, 0.838, 0.2448], ["Mo", "4b", 0.2011, 0.8625, 0.5733], ["Mo", "4b", 0.2022, 0.8428, 0.0637], ["Mo", "4b", 0.2037, 0.0024, 0.8477], ["Mo", "4b", 0.2042, 0.6478, 0.8172], ["Mo", "4b", 0.2061, 0.4896, 0.0961], ["Mo", "4b", 0.2066, 0.3508, 0.8149], ["Se", "2a", 0, 0.0107, 0.2245], ["Se", "2a", 0, 0.1726, 0.8814], ["Se", "2a", 0, 0.2366, 0.3904], ["Se", "2a", 0, 0.2642, 0.6385], ["Se", "2a", 0, 0.2661, 0.1167], ["Se", "2a", 0, 0.4655, 0.9284], ["Se", "2a", 0, 0.5183, 0.4701], ["Se", "2a", 0, 0.6584, 0.1257], ["Se", "2a", 0, 0.7058, 0.6767], ["Se", "2a", 0, 0.7807, 0.3693], ["Se", "2a", 0, 0.7983, 0.9206], ["Se", "2a", 0, 0.9834, 0.6806], ["O", "2a", 0, 0.0039, 0.7673], ["O", "2a", 0, 0.0078, 0.8986], ["O", "2a", 0, 0.1024, 0.2551], ["O", "2a", 0, 0.1826, 0.6853], ["O", "2a", 0, 0.2693, 0.8493], ["O", "2a", 0, 0.274, 0.0322], ["O", "2a", 0, 0.3126, 0.4442], ["O", "2a", 0, 0.4021, 0.7925], ["O", "2a", 0, 0.4801, 0.0161], ["O", "2a", 0, 0.4916, 0.1455], ["O", "2a", 0, 0.5989, 0.7867], ["O", "2a", 0, 0.613, 0.4939], ["O", "2a", 0, 0.7242, 0.8604], ["O", "2a", 0, 0.7544, 0.0942], ["O", "2a", 0, 0.7878, 0.6239], ["O", "2a", 0, 0.8003, 0.2857], ["O", "2a", 0, 0.8915, 0.0326], ["O", "2a", 0, 0.9177, 0.5523], ["O", "4b", 0.1546, 0.1971, 0.1355], ["O", "4b", 0.1548, 0.2505, 0.578], ["O", "4b", 0.1555, 0.2572, 0.3317], ["O", "4b", 0.1561, 0.7279, 0.7305], ["O", "4b", 0.1567, 0.4736, 0.5182], ["O", "4b", 0.1572, 0.616, 0.0809], ["O", "4b", 0.157, 0.9625, 0.2691], ["O", "4b", 0.159, 0.4019, 0.92], ["O", "4b", 0.1586, 0.7119, 0.3798], ["O", "4b", 0.1604, 0.1331, 0.8372], ["O", "4b", 0.1613, 0.92, 0.6756], ["O", "4b", 0.162, 0.7701, 0.9706], ["O", "4b", 0.1678, 0.9822, 0.4151], ["O", "4b", 0.1704, 0.0925, 0.5247], ["O", "4b", 0.1696, 0.4099, 0.2693], ["O", "4b", 0.1714, 0.065, 0.0435], ["O", "4b", 0.1712, 0.5716, 0.2944], ["O", "4b", 0.172, 0.4907, 0.6656], ["O", "4b", 0.1996, 0.873, 0.1486], ["O", "4b", 0.2009, 0.7931, 0.5076], ["O", "4b", 0.217, 0.902, 0.8334], ["O", "4b", 0.2223, 0.6094, 0.8992], ["O", "4b", 0.2358, 0.2891, 0.7452], ["O", "4b", 0.2369, 0.3889, 0.0828]]}}, "values": {"volume_Å3_per_atom": 13.08, "density_g_per_cm3": 4.03, "formation_energy_eV_per_atom": -1.732, "cohesive_energy_eV_per_atom": 4.69, "band_gap_eV": 2.68, "least_direct_gap_eV": 2.71, "magnetic_order": "none"}, "measured": ["The calculation began from the structure of COD 4330274 (Inorganic Chemistry, 2012, doi:10.1021/ic301334c)."], "notes_on_the_results": {"notes": ["Relaxed Li₂Mo₂O₅(SeO₃)₂: space group Pmn2_1, 204 atoms in the primitive cell, 13.08 Å³ per atom, 4.03 g/cm³", "Neighbours: Li1 and Li4 have 4 O at 1.92 to 1.99 Å [LiO₄ tetrahedron, angles 94 to 114°]. Li2 and Li3 have 5 O at 1.99 to 2.11 Å [LiO₅ square pyramid]. Li5 and Li6 have 6 O at 2.04 to 2.38 Å. Li7 and Li8 have 6 O (5 at 1.98 to 2.27 and 1 at 2.54 to 2.55 Å). Mo1, Mo3 and Mo6 have 6 O (2 at 1.70 to 1.72, 2 at 1.94 to 1.97 and 2 at 2.21 to 2.31 Å, the nearest two 102 to 104° apart) [MoO₆ octahedron, uneven bonds, angles 71 to 104°]. Mo2, Mo4 and Mo5 have 6 O (2 at 1.70 to 1.72 and 4 at 1.95 to 2.33 Å, the nearest two 103 to 104° apart) [MoO₆ octahedron, uneven bonds, angles 71 to 104°]. Se1, Se2, Se3, Se4, Se5, Se6, Se7, Se8, Se9, Se10, Se11 and Se12 have 3 O at 1.62 to 1.78 Å [SeO₃ trigonal pyramid]. O1, O5, O9, O13, O14 and O15 have 1 Se at 1.70 to 1.71 Å and 2 Mo at 2.29 to 2.33 Å. O2, O8, O10, O11, O17 and O18 have 2 Mo at 1.94 to 1.96 Å and 1 Li at 1.98 to 2.11 Å. O3, O7, O12 and O16 have 1 Se at 1.64 Å and 2 Li at 2.15 to 2.16 Å. O4 and O6 have 1 Se at 1.62 to 1.63 Å and 2 Li at 2.54 to 2.55 Å. O19, O20, O21, O23, O25 and O27 have 1 Se at 1.76 to 1.78 Å, 1 Mo at 1.95 to 1.98 Å (Se–O–Mo 129 to 134°) and 1 Li at 2.23 to 2.38 Å. O22, O24, O26, O28, O29 and O30 have 1 Se at 1.71 to 1.73 Å, 1 Li at 2.02 to 2.16 Å and 1 Mo at 2.17 to 2.22 Å. O31, O32, O33, O34, O35, O36, O37, O38, O39, O40, O41 and O42 have 1 Mo at 1.70 to 1.72 Å and 1 Li at 1.92 to 2.09 Å. The shortest Mo–Mo distance is 3.34 Å, Li–Mo 3.36 Å and Li–Li 3.74 Å.", "Formation energy: −1.732 eV per atom, from bcc Li (space group Im-3m), bcc Mo (space group Im-3m), trigonal Se (space group P3_121) and O₂ molecules.", "Magnetism: no moments survive from a start with parallel spins.", "Band gap (r²SCAN): 2.68 eV, indirect, from Γ to the zone-boundary point k = (0.5, 0.5, 0). The least direct gap is 2.71 eV, at the zone-boundary point k = (0.5, 0.5, 0). Here k is in the reciprocal axes of the conventional cell."]}, "run_times": {"this_calculation": ["The learned potential PET-MAD, first guess at the structure, which DFT may not use (204 atoms): 54 s on 4 vCPUs (Intel Xeon).", "VASP, r²SCAN single point (204 atoms, 4 k-points, spin-polarised, light settings): 4.8 h on 16 vCPUs (AMD EPYC).", "VASP, r²SCAN single point (204 atoms, 8 k-points): 3.1 h on 32 vCPUs (AMD EPYC).", "The learned potential PET-OMat, finite-difference Hessian to precondition DFT's relaxation (204 atoms): 3.2 min on 4 vCPUs (AMD EPYC).", "VASP, r²SCAN relaxation (204 atoms, 4 k-points, 6 steps): 6.7 h on 32 vCPUs (AMD EPYC).", "VASP, r²SCAN single point with band energies (204 atoms, 4 k-points, bands at 36 k-points): 6.4 h on 32 vCPUs (Intel Xeon).", "Together these used 596 vCPU-hours."]}}